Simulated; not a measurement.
{"formula": "TiNi12Ga3", "space_group": "P4/mmm", "property": "electric field gradients and quadrupole couplings", "method": {"name": "r²SCAN", "program": "our DFT code", "known_error": "In our tests on 74 crystals, none a known magnet or with a U, 83 quadrupole couplings lay typically 10% from the measured ones, but small ones can be far off, and in four salts with nearly degenerate d orbitals Fe's Mössbauer splittings were mostly 1.6 to 3 times too large."}, "notes": ["The gradients are for atoms at rest. Vzz is the tensor's principal value of largest size. A coupling is the size of eQVzz/h, for the isotope's tabulated quadrupole moment Q (Stone, IAEA, INDC(NDS)-0833, 2021). A site's number counts its element's sites in the structure's order.", "The gradients are those of the magnetic state, whose order, uneven filling of the orbitals or slight distortion can give a site a gradient or an asymmetry that the structure's symmetry forbids. Where it makes a site's atoms differ, the largest is given. An NQR line leaves out the hyperfine field of that order, which would split it."], "caution": "Some of these results are doubtful; see the notes after them.", "values": {"sites": {"Ti": {"Vzz_1e21_V_per_m2": 0.45, "asymmetry": 0.0, "isotope": "49Ti", "quadrupole_coupling_size_MHz": 2.66, "highest_NQR_line_MHz": 0.57}, "Ni1": {"Vzz_1e21_V_per_m2": -4.3, "asymmetry": 0.0, "isotope": "61Ni", "quadrupole_coupling_size_MHz": 16.8, "highest_NQR_line_MHz": 8.41}, "Ni2": {"Vzz_1e21_V_per_m2": -1.45, "asymmetry": 0.0, "isotope": "61Ni", "quadrupole_coupling_size_MHz": 5.7, "highest_NQR_line_MHz": 2.85}, "Ni3": {"Vzz_1e21_V_per_m2": -1.48, "asymmetry": 0.0, "isotope": "61Ni", "quadrupole_coupling_size_MHz": 5.81, "highest_NQR_line_MHz": 2.9}, "Ni4": {"Vzz_1e21_V_per_m2": -2.46, "asymmetry": 0.02, "isotope": "61Ni", "quadrupole_coupling_size_MHz": 9.62, "highest_NQR_line_MHz": 4.81}, "Ni5": {"Vzz_1e21_V_per_m2": -2.03, "asymmetry": 0.01, "isotope": "61Ni", "quadrupole_coupling_size_MHz": 7.95, "highest_NQR_line_MHz": 3.97}, "Ga1": {"Vzz_1e21_V_per_m2": 0.05, "asymmetry": 0.0, "Vzz_axis": "along c", "isotope": "69Ga", "quadrupole_coupling_size_MHz": 0.202, "highest_NQR_line_MHz": 0.101}, "Ga2": {"Vzz_1e21_V_per_m2": 0.09, "asymmetry": 0.0, "Vzz_axis": "along c", "isotope": "69Ga", "quadrupole_coupling_size_MHz": 0.365, "highest_NQR_line_MHz": 0.183}}}, "structure": {"cell": {"a": 3.553, "c": 14.126}, "sites": [["Ti", "1a", 0, 0, 0], ["Ni", "1c", 0.5, 0.5, 0], ["Ni", "1d", 0.5, 0.5, 0.5], ["Ni", "2h", 0.5, 0.5, 0.251], ["Ni", "4i", 0, 0.5, 0.1265], ["Ni", "4i", 0, 0.5, 0.3753], ["Ga", "1b", 0, 0, 0.5], ["Ga", "2g", 0, 0, 0.2519]], "relaxed_in": "r²SCAN", "starting_structure": "a calculated one from the Alexandria database"}, "ground_state": {"method": "r²SCAN", "program": "our DFT code", "energy_above_hull_meV_per_atom": 0, "magnetic_order": "ferromagnetic", "kind_of_order_is_decided_in_this_method": false}, "notes_on_the_results": {"notes": ["At Ga2, a coarser mesh of k-points changes the gradient by 8%.", "By Löwdin's projections, Ga1's p orbital along the axis of Vzz holds 0.87 electrons, and the two across it 0.87 each on average; Ga2's p orbital along the axis of Vzz holds 0.90 electrons, and the two across it 0.88 each on average. These counts move charge from anions to cations, so they compare only between sites with like neighbours, and to about 0.03 electron. In our tests an imbalance of under 0.2 electron followed the gradient poorly.", "The gradient at Ni1, Ni2, Ni3, Ni4 and Ni5 is less sure than the known error says. In our repeats of gradients over 0.3 × 10²¹ V/m² that passed our other checks, our DFT code's and VASP's sizes differed by over a quarter at 17 of 48 sites of Ni and 12 of 44 of Ir, against 4% of all others.", "At Ti, Ni1, Ni2, Ni3, Ni4 and Ni5, a coarser mesh of k-points may change the gradient by up to a quarter, or by 0.04 × 10²¹ V/m² where it is small.", "The remaining notes are on the crystal's structure and ground state.", "The magnetic order is undecided, since the lowest states are too close to rank with confidence. DFT often gives a metal weak moments that the real one lacks, so this one's may not be real."]}, "run_times": {"this_property": ["Our DFT code, r²SCAN single point with electric field gradients, 2 runs (16 atoms, spin-polarised): 60 s (484 k-points) and 69 s (1,014 k-points) on 16 vCPUs (AMD EPYC).", "Our DFT code, r²SCAN single point (16 atoms, 1,352 k-points, spin-polarised): 2.1 min on 16 vCPUs (AMD EPYC).", "Together these used 69 vCPU-minutes."]}}